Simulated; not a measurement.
{"material": "amorphous Zr₅₀N₃₅Ta₁₀Si₅", "nominal_atomic_percent": {"N": 35.0, "Si": 5.0, "Ta": 10.0, "Zr": 50.0}, "how_its_cells_were_made": "The learned potential PET-MAD-S 1.6 cooled 6 melts of about 100 atoms (starting temperature 4000 to 4400 K) at 90 to 260 K/ps, with its pressure corrected to DFT's, to 45% of their starting temperature, and then to 300 K in a few ps. VASP, in r²SCAN at one k-point, without spin, then relaxed each glass's atoms and volume at 0 K. Springs keep nitrogen atoms from pairing while a cell is hot, so a real melt might lose that nitrogen as gas. So fast a quench leaves more disorder than a real glass has, and the composition may really crystallise or unmix. A quench can leave far fewer Si–N bonds than a sputtered film has.", "cell": "Number 6 of 6. One cell's values scatter about the glass's.", "atoms_in_the_cell": {"N": 36, "Si": 5, "Ta": 10, "Zr": 51}, "structure": {"method": "A learned potential's quench, relaxed in r²SCAN by VASP.", "cubic_cell_side_angstrom": 11.603, "positions_angstrom": {"N": [[0.49, 11.28, 0.97], [9.34, 5.84, 6.55], [2.47, 10.46, 9.22], [5.03, 8.96, 10.38], [5.89, 8.71, 6.9], [9.88, 8.62, 4.82], [2.24, 2.55, 3.92], [9.14, 3.57, 10.55], [9.05, 0.93, 8.79], [1.49, 5.79, 4.66], [10.68, 3.19, 7.19], [1.03, 8.74, 5.5], [8.72, 8.78, 7.95], [6.58, 3.18, 6.24], [7.81, 4.85, 4.0], [5.3, 5.09, 2.78], [8.63, 1.44, 5.5], [7.04, 10.04, 4.49], [7.69, 5.89, 9.27], [8.4, 10.06, 10.44], [11.47, 5.84, 1.82], [4.49, 4.65, 7.11], [1.28, 4.85, 10.38], [3.66, 6.59, 11.07], [3.47, 1.31, 11.07], [1.48, 5.36, 7.56], [10.91, 9.06, 2.31], [2.76, 4.68, 1.83], [0.99, 1.78, 9.84], [10.7, 10.4, 6.82], [10.63, 3.59, 4.34], [5.48, 4.71, 10.03], [4.85, 8.17, 3.15], [6.45, 3.16, 0.39], [2.2, 7.78, 2.51], [8.77, 7.04, 2.53]], "Si": [[11.15, 2.59, 1.27], [5.36, 0.34, 8.51], [7.79, 0.2, 1.82], [11.53, 8.68, 10.42], [2.65, 11.4, 6.12]], "Ta": [[8.64, 2.43, 0.81], [1.87, 7.26, 6.71], [3.9, 3.38, 3.05], [6.01, 8.2, 4.87], [6.87, 3.78, 2.43], [6.32, 4.48, 8.1], [4.63, 6.77, 6.9], [0.4, 6.45, 9.11], [1.04, 10.0, 7.61], [7.54, 4.69, 11.04]], "Zr": [[4.22, 10.93, 10.75], [3.29, 5.18, 9.22], [8.53, 10.04, 6.0], [8.69, 3.71, 5.66], [10.85, 4.74, 11.32], [10.27, 1.04, 6.86], [9.45, 4.77, 8.53], [4.66, 4.89, 0.57], [9.84, 10.51, 8.91], [0.32, 7.44, 3.78], [6.74, 9.61, 8.77], [6.67, 1.54, 4.33], [5.48, 10.89, 5.88], [5.05, 2.57, 10.05], [1.79, 6.2, 0.63], [2.64, 8.31, 9.93], [9.61, 4.81, 2.65], [3.62, 0.56, 3.84], [6.69, 6.88, 2.12], [0.77, 3.53, 8.47], [5.66, 10.25, 2.77], [6.88, 9.41, 0.19], [8.71, 9.32, 3.06], [9.9, 1.59, 3.64], [10.19, 7.41, 1.09], [4.59, 2.35, 6.71], [3.54, 6.33, 3.47], [10.47, 7.99, 6.85], [3.04, 9.19, 4.33], [5.84, 4.84, 4.99], [10.02, 10.63, 0.54], [11.46, 10.37, 4.68], [2.61, 1.02, 8.6], [3.91, 9.53, 7.81], [7.43, 1.5, 7.45], [2.11, 2.96, 11.4], [0.98, 11.3, 10.55], [1.34, 0.97, 2.29], [7.54, 0.5, 10.44], [10.39, 1.92, 10.11], [5.18, 1.49, 1.16], [8.93, 7.7, 9.95], [1.23, 9.39, 1.47], [2.74, 4.46, 5.87], [1.0, 1.96, 5.42], [7.49, 7.04, 7.38], [0.96, 4.21, 3.04], [11.35, 5.07, 5.93], [8.68, 6.79, 4.68], [5.72, 6.92, 10.09], [4.09, 8.23, 1.01]]}}, "density": {"method": "The volume that VASP's r²SCAN gave after the learned potential's quench.", "known_error": "Against 31 measured amorphous metals it was 3% high on average, and its root-mean-square error in a change was 9%.", "g_per_cm3": 7.55}, "resistivity": {"method": "Calculated by the Kubo–Greenwood formula, in r²SCAN without spin, by our plane-wave PAW DFT code, at 500 eV on a shifted 3×3×3 mesh. The formula's delta function is broadened to a half-width of 0.1 eV at 1/e of its height. The conductivity is averaged over the axes. The structure is VASP's relaxed one, with no thermal motion, so the temperature enters only by the Fermi function. Spin–orbit coupling, localisation beyond the cell, and a real sample's impurities, voids and surfaces are left out.", "known_error": "It narrowly missed our bar on 93 measured amorphous metals with under 40% of Mn, Fe and Co. It was about 10% low on average, and the root-mean-square error of the logarithm was 26% (32% among films), against 53% for one constant. By a split made afterwards, the 71 that are based on transition metals give 21% against 28%, with 83% of clearly different pairs in the right order, where our bar is 85%. All ten that measure over 300 µΩ cm came out at 0.4 to 0.7 of that. Only one of the 93 held nitrogen, and none was a boride or phosphide of an early transition metal.", "cautions": ["Some of these results are doubtful; see the notes after them."], "at_300_k_microohm_cm": 307.0, "at_other_broadenings_microohm_cm": {"0.05 eV": 335.0, "0.2 eV": 280.0, "0.4 eV": 255.0}, "notes_on_the_results": {"cautions": ["In this cell, the program found no broadening at which the conductivity is level at 300 K.", "The ten checked alloys that were calculated at over 200 µΩ cm came out at 0.5 to 1.4 of their measured values, and mostly too low."]}}, "density_of_states": {"method": "Our sums over the same levels, in r²SCAN without spin, by our plane-wave PAW DFT code, each broadened by exp(−x²/s²) with s = 0.15 eV, and counting both spins.", "known_error": "It wasn't checked against measurements. A measured Sommerfeld coefficient is larger than the bare one, by the electrons' coupling to vibrations and spins.", "at_the_fermi_level_per_ev_and_atom": 0.41}, "run_times": ["r²SCAN ground state and Kubo–Greenwood sums in our DFT code (102 atoms): 183 s on 16 vCPUs (AMD EPYC)."]}